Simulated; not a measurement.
{"formula": "CdV2O6", "space_group": "C2/m", "property": "dielectric response", "method": {"name": "r²SCAN perturbation theory, at 0 K", "program": "dft", "known_error": "In our tests against measurements, in r²SCAN, electronic permittivities over 5, in transition metals' compounds, were typically 16% too high (12 crystals), and static ones under 20 in those compounds were 13% off (10, mostly measured at room temperature)."}, "notes": ["The indices and the reflectance, at normal incidence, hold well below the gap and above the vibrations, and the polarisability is by Clausius and Mossotti's relation. A single permittivity is a mean over directions, and the single index and the reflectance follow from the mean electronic permittivity. The principal indices are listed lowest first, and the birefringence is their spread.", "Tensors have x along a and y in the plane of a and b, and a Born tensor is that of the atom at its site's listed position, with a row for each direction of the field. An element's sites are numbered in the structure's order.", "The listed frequencies are harmonic, at Γ and transverse, with each degenerate set given once. Stability away from Γ wasn't calculated.", "The remaining notes are on the crystal's structure and ground state.", "In our tests on thirteen oxides of pentavalent V, the gap in r²SCAN was from 13% narrower than the measured one to 30% wider, and more often wider."], "caution": "Some of these results are doubtful; see the notes after them.", "values": {"static_permittivity": 19.2, "electronic_permittivity": 5.37, "ionic_permittivity": 13.9, "refractive_index": 2.32, "principal_refractive_indices": [2.132, 2.347, 2.461], "birefringence": 0.329, "reflectance_below_the_gap": 0.158, "electronic_polarisability_Å3_per_formula_unit": 15.2, "static_permittivity_tensor": [[21.3, 0, 2.19], [0, 26.8, 0], [2.19, 0, 9.67]], "electronic_permittivity_tensor": [[5.46, 0, 0.21], [0, 6.06, 0], [0.21, 0, 4.59]], "born_charges_e": [{"site": "Cd", "mean": 2.81, "tensor": [[2.94, 0, -0.64], [0, 2.4, 0], [0.52, 0, 3.09]]}, {"site": "V", "mean": 5.41, "tensor": [[5.54, 0, 1.09], [0, 6.89, 0], [0.16, 0, 3.79]]}, {"site": "O1", "mean": -1.97, "tensor": [[-3.68, 0, 0.33], [0, -0.92, 0], [0.28, 0, -1.33]]}, {"site": "O2", "mean": -2.82, "tensor": [[-1.46, 0, 0.41], [0, -5.76, 0], [0.64, 0, -1.23]]}, {"site": "O3", "mean": -2.02, "tensor": [[-1.87, 0, -1.51], [0, -1.42, 0], [-1.34, 0, -2.78]]}], "infrared_active_frequencies_cm-1": [115, 123, 148, 259, 273, 328, 351, 396, 476, 514, 770, 870], "permittivity_that_each_adds": [0.02, 4.0, 0.63, 0.43, 2.76, 0.3, 1.55, 0.13, 2.58, 0.33, 0.88, 0.27], "other_optical_frequencies_cm-1": [151, 168, 209, 252, 293, 323, 348, 450, 503, 687, 807, 918], "highest_polar_longitudinal_frequency_cm-1": 969}, "structure": {"cell": {"a": 9.403, "b": 3.538, "c": 6.979, "beta": 112.48}, "sites": [["Cd", "2a", 0, 0, 0], ["V", "4i", 0.1863, 0, 0.6398], ["O", "4i", 0.0298, 0, 0.6976], ["O", "4i", 0.3051, 0, 0.4361], ["O", "4i", 0.3338, 0, 0.8706]], "relaxed_in": "r²SCAN", "starting_structure": "a measured one from the Crystallography Open Database"}, "ground_state": {"method": "r²SCAN", "program": "dft", "energy_above_hull_meV_per_atom": 0, "magnetic_order": "none"}, "notes_on_the_results": {"notes": ["The k-mesh may be coarse for the vibrations. It wasn't refined further, since a small error in their forces would change the static permittivity by under 4%.", "Of the 13.9 that the ions add to the mean permittivity, 4.00 comes from the vibration at 123 cm⁻¹ (kinetic energy 51% Cd and 40% O), 2.76 from that at 273 cm⁻¹ (72% O and 28% V) and 2.58 from that at 476 cm⁻¹ (93% O). The polar vibrations' mean frequency, weighted by what each adds and taken over inverse squares, is 195 cm⁻¹.", "The lowest optical vibration's kinetic energy is 58% Cd, 27% V and 15% O, and the highest one's 84% O and 16% V.", "The structure's symmetry forbids piezoelectricity."]}, "run_times": {"this_property": ["r²SCAN DFPT Γ-point phonons, permittivity and Born charges with their ground state (9 atoms, 144 k-points, further k-points of its own for the field's response): 14 s on 16 vCPUs (AMD EPYC)."]}}